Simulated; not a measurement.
{"formula": "LaPd2Au", "space_group": "R-3m", "property": "relaxed structure and formation energy", "method": {"name": "r²SCAN", "program": "dft", "known_error": "On alloys and other crystals with few anions or none in our tests, it missed measured formation enthalpies by 0.05 eV per atom and volumes by 1.5% on average. Its competing phases and elements may have used any of our builds. Put on one zero, their energies agreed within 0.13 meV per atom in nine of ten, but about one magnetic run in fifty ended in another state."}, "notes": ["A learned potential took the relaxation's first steps, and DFT finished it. No distortion of lower symmetry was looked for, except any that an order of spins or orbitals brings, so the crystal may be unstable against one.", "The values with spin–orbit coupling rest on a further run, with no atom moved. All the others leave it out.", "The hull is built from a list of measured and predicted phases of these elements, in the same method. Most of those were relaxed by a learned potential and then loosely by DFT, which in a few left the potential's cell as it was.", "In our tests the cohesive energies of 22 transition metals missed by 0.4 eV per atom on average, and a compound carries its elements' errors in proportion.", "The states at the Fermi level are averaged over about 0.1 eV.", "The formation energy is relative to double hcp La, fcc Pd (ferromagnetic in r²SCAN, unlike the real metal; the moments lower that metal by about 10 meV per Pd atom) and fcc Au."], "values": {"formation_energy_eV_per_atom": -0.731, "energy_above_hull_meV_per_atom": 86, "cohesive_energy_eV_per_atom": 4.62, "band_gap_eV": 0.0, "states_at_fermi_level_per_eV_per_atom": 0.39, "unenhanced_sommerfeld_coefficient_mJ_per_K2_per_mol_of_atoms": 0.91, "density_g_per_cm3": 10.71, "volume_Å3_per_atom": 21.26, "magnetic_order": "none", "formation_energy_with_spin_orbit_eV_per_atom": -0.735, "band_gap_with_spin_orbit_eV": 0.0, "states_at_fermi_level_with_spin_orbit_per_eV_per_atom": 0.39, "dimensions_of_bonding": 3, "is_polar": false, "nearest_neighbours_Å": {"Pd–Au": 2.74, "La–Pd": 2.88}, "neighbours": {"La": "8 Pd (2 at 2.88 and 6 at 3.17 Å) and 6 Au at 3.52 Å", "Pd": "3 Au at 2.74 Å, 4 La (1 at 2.88 and 3 at 3.17 Å) and 3 Pd at 2.93 Å", "Au": "6 Pd at 2.74 Å and 6 La at 3.52 Å"}, "lowest_mixture_of_other_formulas": [{"formula": "LaPd3", "space_group": "Pm-3m", "share_of_atoms": 0.5, "formation_energy_eV_per_atom": -0.82, "structure_is_from": "the Materials Project"}, {"formula": "LaPdAu2", "space_group": "Cmcm", "share_of_atoms": 0.5, "formation_energy_eV_per_atom": -0.814, "structure_is_from": "Alexandria"}], "energy_above_that_mixture_meV_per_atom": 86}, "structure": {"cell": {"a": 4.633, "c": 13.729}, "sites": [["La", "3a", 0, 0, 0], ["Pd", "6c", 0, 0, 0.2099], ["Au", "3b", 0, 0, 0.5]], "relaxed_in": "r²SCAN", "before_relaxation": {"source": "a calculated one from the Alexandria database", "space_group": "R-3m", "cell": {"a": 4.672, "c": 13.718}, "sites": [["La", "3a", 0, 0, 0], ["Pd", "6c", 0, 0, 0.2118], ["Au", "3b", 0, 0, 0.5]]}}, "notes_on_the_results": {"notes": ["Another structure of this formula, one from Alexandria in space group Pmma, lies 63 meV per atom below the crystal. That structure has a formation energy of −0.794 eV per atom and 20.6 Å³ per atom, and is listed with 8 atoms in its primitive cell. On its own mesh of k-points, that structure's gap is zero in r²SCAN.", "No lower state came from starting with parallel spins."]}, "run_times": {"relaxation_and_ground_state": ["The learned potential PET-MAD, first guess at the structure, which DFT may not use (4 atoms): 16 s on 4 vCPUs (AMD EPYC).", "r²SCAN single point, 4 runs (4 atoms): from 9 s (432 k-points, light settings) to 12 s (432 k-points, spin-polarised, light settings) on 4 vCPUs (Intel Xeon), summing to 43 s.", "r²SCAN relaxation (4 atoms, 448 k-points, 5 steps): 12 s on 4 vCPUs (Intel Xeon).", "r²SCAN relaxation (4 atoms, 14×14×14 k-mesh, 5 steps): 13 s on 16 vCPUs (Intel Xeon).", "r²SCAN single point with band energies (4 atoms, 675 k-points, bands at 288 k-points): 18 s on 4 vCPUs (Intel Xeon).", "r²SCAN single point with density of states (4 atoms, 2,000 k-points): 22 s on 4 vCPUs (Intel Xeon).", "r²SCAN+SOC single point with density of states (4 atoms, 2,000 k-points): 22 s on 16 vCPUs (Intel Xeon).", "Together these used 17 vCPU-minutes."]}}